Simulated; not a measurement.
{"formula": "Cs2SrMgI6", "space_group": "Fm-3m", "property": "refractive index and optical absorption", "method": {"name": "r²SCAN+rVV10 by independent particles, moved to HSE06's gap, without excitons, local fields, phonons or spin–orbit coupling", "program": "dft", "known_error": "In our tests on 54 crystals with direct gaps over 1.2 eV, it missed the refractive index measured below the gap by 3% on average, while Abbe numbers were about a quarter too high, and absorption near the edge was often only half the measured."}, "notes": ["If p, d or f levels of I form a band edge, spin–orbit coupling mixes them, which can brighten a weak or forbidden transition, though not one that parity forbids.", "The onsets rest on HSE06's gap, which is too narrow in such halides, and leave out excitons, which lower a real edge and so take back part of that error. In our tests on five, that gap lay from 1.5 eV under the measured edge of absorption to 0.3 above it.", "The remaining notes are on the crystal's structure and ground state.", "The gap of a halide in r²SCAN+rVV10 is typically 25 to 35% too narrow, by our tests.", "With spin–orbit coupling a gap in r²SCAN+rVV10 is usually too narrow, so it needn't be nearer the real one than the gap without."], "caution": "Some of these results are doubtful; see the notes after them.", "structure": {"cell": {"a": 12.134}, "sites": [["Cs", "8c", 0.25, 0.25, 0.25], ["Sr", "4a", 0, 0, 0], ["Mg", "4b", 0.5, 0.5, 0.5], ["I", "24e", 0.2619, 0, 0]], "relaxed_in": "r²SCAN+rVV10", "starting_structure": "a calculated one from the Alexandria database"}, "values": {"refractive_index_at_long_wavelengths": 1.89, "electronic_permittivity": 3.56, "refractive_index_at_589_nm": 1.94, "abbe_number": 23, "onset_of_direct_absorption_at_1_per_μm_eV": 4.42, "onset_above_band_gap_eV": 0.41, "onset_of_direct_absorption_at_10_per_μm_eV": 5.1, "direct_absorption_at_589_nm_per_μm": 0, "efficiency_of_an_ideal_solar_cell_0.5_μm_thick_by_direct_absorption_percent": 0.0}, "ground_state": {"method": "r²SCAN+rVV10", "program": "dft", "energy_above_hull_meV_per_atom": 40, "magnetic_order": "none"}, "notes_on_the_results": {"notes": ["Every transition is moved up by 0.31 eV, which makes the least direct gap 4.01 eV, as in HSE06. That is also its band gap.", "The transition across r²SCAN+rVV10's least direct gap, at Γ, is forbidden or nearly so: its Kane energy 2|p|²/m is under 0.01 eV. The first transition at that point whose mean Kane energy is 1 eV or more lies 0.36 eV higher.", "Direct absorption that is under 1 per μm, but can still matter in a thick piece, begins at the least direct gap of 4.01 eV.", "Up to 11 eV, the mean ε₂, smoothed by 0.1 eV, has peaks of 5.7 at 5.9 eV, 7.1 at 7.0 eV and 6.6 at 7.7 eV.", "Spin–orbit coupling, which is left out, narrows the least direct gap by 0.23 eV, and may move the onsets by as much."]}, "run_times": {"this_property": ["HSE06 single point with band energies (10 atoms, 16 k-points, bands at 2 k-points): 14 s on 16 vCPUs (Intel Xeon).", "r²SCAN+rVV10 single point with independent-particle optics (10 atoms, 4×4×4 k-mesh, 149 bands, k·p interpolation between the k-points): 77 s on 4 vCPUs (Intel Xeon).", "r²SCAN+rVV10 single point with independent-particle optics (10 atoms, 4×4×4 k-mesh, 1 k-point for the optics, 38 empty bands): 30 s on 4 vCPUs (Intel Xeon).", "Together these used 11 vCPU-minutes."]}}